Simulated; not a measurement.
{"formula": "KSn2I6", "space_group": "C2/m", "property": "relaxed structure and formation energy", "method": {"name": "r²SCAN+rVV10", "program": "our DFT code", "known_error": "On layered crystals in our tests, it missed measured formation enthalpies by 0.08 eV per atom and volumes by 1.9% on average. Its competing phases and elements may have used any of our builds. Put on one zero, their energies agreed within 0.13 meV per atom in nine of ten, but about one magnetic run in fifty ended in another state."}, "notes": ["A learned potential took the relaxation's first steps, and DFT finished it. No distortion of lower symmetry was looked for, except any that an order of spins or orbitals brings, so the crystal may be unstable against one.", "The values with spin–orbit coupling rest on a further run, with no atom moved. All the others leave it out. In our tests on six compounds, our DFT code and VASP differed by 0.01 eV per atom on average in the coupling's effect on the formation energy.", "The hull is built from a list of measured and predicted phases of these elements, in the same method. Most of those were relaxed by a learned potential and then loosely by DFT, which in a few left the potential's cell as it was.", "The states at the Fermi level are averaged over about 0.1 eV.", "A label such as I1 counts that element's sites, in the structure's order.", "The formation energy is relative to bcc K, grey Sn and solid I₂.", "Our list of phases has no other structure of this formula, so none was compared."], "caution": "Some of these results are doubtful; see the notes after them.", "values": {"formation_energy_eV_per_atom": -0.69, "energy_above_hull_meV_per_atom": 64, "cohesive_energy_eV_per_atom": 2.53, "band_gap_eV": 0.0, "states_at_fermi_level_per_eV_per_atom": 0.13, "unenhanced_sommerfeld_coefficient_mJ_per_K2_per_mol_of_atoms": 0.32, "density_g_per_cm3": 4.3, "volume_Å3_per_atom": 44.56, "magnetic_order": "none", "formation_energy_with_spin_orbit_eV_per_atom": -0.679, "band_gap_with_spin_orbit_eV": 0.0, "states_at_fermi_level_with_spin_orbit_per_eV_per_atom": 0.14, "dimensions_of_bonding": 2, "is_polar": false, "nearest_neighbours_Å": {"Sn–I": 2.83, "K–I": 3.48}, "neighbours": {"K": "8 I (2 at 3.48, 4 at 3.60 and 2 at 4.19 Å) [distorted KI₈ cube]", "Sn": "5 I (4 at 2.83 to 2.98 and 1 at 3.52 Å) [1 more I at 4.18 Å]", "I1": "2 Sn at 2.83 and 3.52 Å and 1 K at 3.48 Å", "I2": "2 Sn at 2.98 Å (153° apart) and 1 K at 4.19 Å", "I3": "1 Sn at 2.85 Å and 2 K at 3.60 Å"}, "lowest_mixture_of_other_formulas": [{"formula": "SnI2", "space_group": "P3m1", "share_of_atoms": 0.5, "formation_energy_eV_per_atom": -0.523, "structure_is_by_analogy": true}, {"formula": "K2SnI6", "space_group": "P2_1/c", "share_of_atoms": 0.5, "formation_energy_eV_per_atom": -0.985, "structure_is_by_analogy": true}], "energy_above_that_mixture_meV_per_atom": 64}, "structure": {"cell": {"a": 14.537, "b": 5.8, "c": 11.051, "beta": 120.59}, "sites": [["K", "2a", 0, 0, 0], ["Sn", "4i", 0.1922, 0, 0.6713], ["I", "4i", 0.0045, 0, 0.6886], ["I", "4i", 0.2937, 0, 0.379], ["I", "4i", 0.3423, 0, 0.9656]], "relaxed_in": "r²SCAN+rVV10", "before_relaxation": {"source": "a calculated one from the Alexandria database", "space_group": "C2/m", "cell": {"a": 14.996, "b": 5.846, "c": 11.602, "beta": 118.79}, "sites": [["K", "2a", 0, 0, 0], ["Sn", "4i", 0.1828, 0, 0.655], ["I", "4i", 0.0059, 0, 0.6888], ["I", "4i", 0.3002, 0, 0.3971], ["I", "4i", 0.3353, 0, 0.9296]]}}, "notes_on_the_results": {"notes": ["Through its 5 I, Sn shares an edge with 1 Sn, and corners with 2 Sn (Sn–I–Sn 153°). That count leaves out K.", "The strongest bonds, judged by their lengths, form layers, and the shortest contact between those is Sn–I at 3.52 Å.", "No moments survive from a start with parallel spins.", "In our runs, under 1% of the halogen-rich crystals that began from a measured structure were metals without moments. So the real crystal may distort, split its valences or take moments, and have a gap, though HSE06 seldom opened one in such a metal's own structure."]}, "run_times": {"relaxation_and_ground_state": ["The learned potential PET-MAD, first guess at the structure, which DFT may not use (9 atoms): 11 s on 4 vCPUs (Intel Xeon).", "Our DFT code, r²SCAN+rVV10 single point, 3 runs (9 atoms): from 21 s (48 k-points, light settings) to 56 s (24 k-points, spin-polarised) on 4 vCPUs (Intel Xeon), summing to 1.9 min.", "Our DFT code, r²SCAN+rVV10 relaxation, 3 runs (9 atoms): from 13 s (108 k-points, 2 steps) to 26 s (108 k-points, 10 steps) on 16 vCPUs, summing to 52 s.", "Our DFT code, r²SCAN+rVV10 single point with band energies (9 atoms, 120 k-points, bands at 183 k-points): 18 s on 16 vCPUs (Intel Xeon).", "Our DFT code, r²SCAN+rVV10 single point with density of states (9 atoms, 60 k-points, 480-point k-mesh for the density of states): 18 s on 16 vCPUs (Intel Xeon).", "Our DFT code, r²SCAN+rVV10+SOC single point with density of states (9 atoms, 60 k-points, 480-point k-mesh for the density of states): 23 s on 16 vCPUs (AMD EPYC).", "Together these used 38 vCPU-minutes."]}}